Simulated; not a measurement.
{"formula": "C9H8N2S5", "space_group": "P-1", "property": "refractive index and optical absorption", "method": {"name": "r²SCAN+rVV10 by independent particles, moved to HSE06's gap, without excitons, local fields, phonons or spin–orbit coupling", "program": "dft", "known_error": "In our tests on three crystals of molecules or rare-gas atoms the refractive index was 6 to 9% too high, partly because their relaxed cells are denser than the measured ones."}, "notes": ["Local fields, which are strong in a molecule or a molecular ion, would lower the index most along its bonds, and can halve the birefringence.", "The onsets rest on HSE06's gap, which is too narrow in such crystals, and leave out excitons, which lower a real edge and so take back much of that error, or reverse it. In our two tests, that gap lay 0.3 and 0.4 eV above the measured edge of absorption.", "Coordinates of k are in the reciprocal axes of the conventional cell.", "The remaining notes are on the crystal's structure and ground state.", "In a crystal of molecules, the gap in r²SCAN+rVV10 was typically 35 to 45% narrower than by G₀W₀ in our tests."], "values": {"refractive_index_at_long_wavelengths": 2.01, "electronic_permittivity": 4.03, "refractive_index_at_589_nm": 2.15, "refractive_index_at_589_nm_by_polarisation": {"at 27° from b": 1.79, "at 27° from a": 2.12, "at 51° from c": 2.47}, "birefringence_at_long_wavelengths": 0.473, "birefringence_at_589_nm": 0.683, "abbe_number": 7.1, "onset_of_direct_absorption_at_1_per_μm_eV": 2.94, "onset_above_band_gap_eV": 0.12, "onset_of_direct_absorption_at_10_per_μm_eV": 3.14, "direct_absorption_at_589_nm_per_μm": 0, "efficiency_of_an_ideal_solar_cell_0.5_μm_thick_by_direct_absorption_percent": 5.3}, "structure": {"cell": {"a": 7.959, "b": 8.876, "c": 9.328, "alpha": 91.25, "beta": 112, "gamma": 92.17}, "sites": [["C", "2i", 0.0257, 0.4128, 0.2665], ["C", "2i", 0.0457, 0.244, 0.2457], ["C", "2i", 0.1235, 0.558, 0.6853], ["C", "2i", 0.244, 0.1727, 0.8303], ["C", "2i", 0.3344, 0.383, 0.0239], ["C", "2i", 0.3402, 0.1749, 0.5063], ["C", "2i", 0.3708, 0.862, 0.2913], ["C", "2i", 0.3999, 0.2579, 0.9605], ["C", "2i", 0.4375, 0.1158, 0.6488], ["H", "2i", 0.0012, 0.4664, 0.1564], ["H", "2i", 0.0832, 0.8107, 0.8299], ["H", "2i", 0.1429, 0.225, 0.191], ["H", "2i", 0.1498, 0.4663, 0.3517], ["H", "2i", 0.1447, 0.1229, 0.8727], ["H", "2i", 0.1738, 0.2468, 0.7371], ["H", "2i", 0.4656, 0.1813, 0.0533], ["H", "2i", 0.5023, 0.3026, 0.9185], ["N", "2i", 0.2436, 0.5358, 0.648], ["N", "2i", 0.2776, 0.4813, 0.0725], ["S", "2i", 0.1081, 0.1419, 0.4229], ["S", "2i", 0.2161, 0.92, 0.128], ["S", "2i", 0.2904, 0.7604, 0.4104], ["S", "2i", 0.325, 0.0161, 0.7499], ["S", "2i", 0.4597, 0.2774, 0.4182]], "relaxed_in": "r²SCAN+rVV10", "starting_structure": "a measured one from the Crystallography Open Database"}, "ground_state": {"method": "r²SCAN+rVV10", "program": "dft", "energy_above_hull_meV_per_atom": 276, "magnetic_order": "none"}, "notes_on_the_results": {"notes": ["Every transition is moved up by 0.60 eV, which makes the least direct gap 2.87 eV, as in HSE06. The band gap in HSE06 is 2.82 eV, and without phonons nothing is absorbed between the two.", "The transition across r²SCAN+rVV10's least direct gap, at the zone-boundary point k = (0, 0.5, −0.5), is forbidden or nearly so: its Kane energy 2|p|²/m is under 0.01 eV. The first transition at that point whose mean Kane energy is 1 eV or more lies 0.30 eV higher.", "Some polarisation reaches 1 per μm at 2.90 eV, and at 3.28 eV all of them do, a spread of 0.38 eV. The first polarisation lies at 43° from c and the last at 32° from a, 88° apart.", "Up to 10 eV, the mean ε₂, smoothed by 0.1 eV, has 5 peaks, of which the lowest in energy and the most prominent are 5.8 at 3.3 eV, 4.0 at 3.8 eV, 1.4 at 4.9 eV and 4.9 at 8.7 eV.", "Sunlight (AM1.5G) offers 3.0 mA/cm² above the band gap of 2.82 eV, of which a film 500 nm thick on a mirror, with no reflection at its front, absorbs 2.3 by direct transitions. With only the radiative loss of a perfect absorber with that gap, a film's efficiency would be 5.3%."]}, "run_times": {"this_property": ["HSE06 single point with band energies (48 atoms, 18 k-points, bands at 6 k-points): 41 s on 32 vCPUs (Intel Xeon).", "r²SCAN+rVV10 single point with independent-particle optics (48 atoms, 36 k-points, 219 bands, k·p interpolation between the k-points): 63 s on 16 vCPUs (Intel Xeon).", "r²SCAN+rVV10 single point with independent-particle optics (48 atoms, 36 k-points, 1 k-point for the optics, 66 empty bands): 41 s on 16 vCPUs (Intel Xeon).", "Together these used 50 vCPU-minutes."]}}